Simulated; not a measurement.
{"formula": "Co2AuS4", "space_group": "Fd-3m", "property": "optical response and colour of a metal", "method": {"name": "r²SCAN", "program": "dft", "known_error": "In our tests on 21 metals, its reflectance near 633 nm missed the measured one by 4 percentage points in the median, but by 19 to 28 in copper, TiN and AuAl₂, and in an earlier test by 38 in VN."}, "notes": ["The spectrum is that of independent particles, without local fields or spin–orbit coupling. The free electrons' damping isn't calculated, but taken as 0.1 eV. The transitions between bands are smeared by 0.1 eV, and their lifetimes, which would smooth peaks and dips, are left out.", "A reflectance is a flat surface's at normal incidence, and the colour is that of its mirror reflection in daylight. They and ε are means over polarisations. The film is free-standing and has that mean ε, and the sunlight is AM1.5G. The sphere is far smaller than the wavelength, and a value for a range is a mean over photon energy.", "The lowest plasmon is taken as the first energy at which ε₁ rises through zero with an ε₂ under 2, or under 5 if that zero is sharp. The strongest peak of energy loss can lie far higher."], "structure": {"origin_choice": 2, "cell": {"a": 9.663}, "sites": [["Co", "16c", 0, 0, 0], ["Au", "8b", 0.375, 0.375, 0.375], ["S", "32e", 0.2323, 0.2323, 0.2323]], "relaxed_in": "r²SCAN", "starting_structure": "a guess, made by putting other elements into another crystal's structure, and relaxing or resizing it with learned potentials"}, "values": {"unscreened_plasma_energy_of_free_electrons_eV": 2.78, "lowest_plasmon_eV": 0.85, "interband_onset_eV": null, "width_of_clear_window_above_plasmon_eV": 0.0, "reflectance_percent": {"450 nm": 42, "550 nm": 47, "633 nm": 47, "650 nm": 46}, "permittivity_at_633_nm": {"ε1": 8.5, "ε2": 18}, "interband_ε2": {"0.5 eV": 44, "0.75 eV": 5.9, "1 eV": 4.0, "1.25 eV": 8.4, "1.5 eV": 16, "2 eV": 18, "3 eV": 10, "5 eV": 4.1}, "colour_CIELAB": {"L*": 74, "a*": -3, "b*": 5, "C*": 5}, "sunlight_absorbed_by_an_opaque_piece_percent": 55, "daylight_through_a_10_nm_film_percent": 27, "absorption_of_a_small_sphere_in_water_um2_per_um3": {"400 to 700 nm": 16, "700 to 1350 nm": 3.8}, "mean_interband_ε2_from_800_to_2500_nm": 11}, "ground_state": {"method": "r²SCAN", "program": "dft", "energy_above_hull_meV_per_atom": 66, "magnetic_order": "none"}, "notes_on_the_results": {"notes": ["The mean ε₁ first rises through zero at 0.40 eV, but with an ε₂ of 41 that is too damped to count as a plasmon. The lowest zero that is sharp, or has little loss, is the plasmon at 0.85 eV.", "Up to 8 eV, the mean ε₂ of the transitions between bands has local peaks of 46 at 0.5 eV, 18 at 2.0 eV and 5.5 at 7.2 eV. It is already over 1 at 0.3 eV, the lowest energy that is looked at, so no onset is given. It is over 1 at the plasmon, so no clear window, in which it would stay under 1, opens there.", "Between 0.5 and 5 eV, a small sphere of it in water absorbs with its most prominent peak at 4.76 eV, where its cross-section for each volume is 86 μm² per μm³ and ε is −1.4 + 5.0i. The sphere's plasmon needs ε₁ near −3.5 and a small ε₂."]}, "run_times": {"this_property": ["r²SCAN single point with independent-particle optics (14 atoms, 7×7×7 k-mesh, 166 bands, k·p interpolation between the k-points): 60 s on 4 vCPUs (AMD EPYC)."]}}